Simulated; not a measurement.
{"formula": "Sc5SiTe5", "space_group": "C2/m", "property": "surface energy and work function", "of": {"face": "(0 0 1)", "termination": "half a plane of Te, with Te at 1.27 Å and Sc at 1.43 Å beneath it as cut"}, "method": {"name": "r²SCAN+rVV10 on a slab", "program": "dft", "known_error": "In our r²SCAN tests, work functions were 0.2 eV too low on average and up to 0.7 (37 faces of 16 crystals), and five elements' mean surface energies within 21% of measurement; compounds' are untested."}, "notes": ["The surface stress is rough: in our test on one face of a metal, it went from 0.8 to 1.9 N/m with the mesh and the thickness.", "The cut leaves half of one plane on each side, and a face that ends in a whole plane can have very different values.", "The cut breaks 10.7 Sc–Te (2.86 to 3.01 Å) bonds per nm², for the two new faces together.", "The slab is bare and stoichiometric. A learned potential (PET-OMat) chose its cut and starting positions, from which r²SCAN+rVV10 relaxed it. A reconstruction may have been missed, and no other thickness was tried.", "The values leave out spin–orbit coupling."], "values": {"surface_energy_J_per_m2": 0.68, "work_function_eV": 4.56, "tensile_surface_stress_averaged_over_directions_N_per_m": 0.6, "outer_atoms_move_out_from_slab_middle_A": {"Te": 0.07}}, "structure": {"cell": {"a": 12.921, "b": 5.779, "c": 8.133, "beta": 108.69}, "sites": [["Sc", "2a", 0, 0, 0], ["Sc", "4i", 0.3447, 0, 0.1579], ["Sc", "4i", 0.3459, 0, 0.686], ["Si", "2b", 0, 0.5, 0], ["Te", "2d", 0, 0.5, 0.5], ["Te", "4i", 0.1648, 0, 0.8267], ["Te", "4i", 0.1723, 0, 0.3351]], "relaxed_in": "r²SCAN+rVV10", "starting_structure": "a calculated one from the Alexandria database", "slab": {"atoms": 44, "thickness_A": 15.4, "surface_cell": {"a": 7.08, "b": 10.81, "gamma": 102.6}}}, "ground_state": {"method": "r²SCAN+rVV10", "program": "dft", "energy_above_hull_meV_per_atom": 33, "magnetic_order": "none"}, "run_times": {"this_property": ["The learned potential PET-OMat, first guess at the structure, which DFT may not use (11 atoms): 7 s on 4 vCPUs (Intel Xeon).", "The learned potential PET-OMat, screening and relaxations of candidate slabs, 3 runs (at most 112 atoms): from 41 s (1 face) to 3.6 min (15 faces) on 16 vCPUs, summing to 5.2 min.", "r²SCAN+rVV10 relaxation in a fixed cell, 3 runs (cell with vacuum): from 47 s (22 atoms, 28 k-points, 4 steps) to 97 s (44 atoms, 24 k-points, 4 steps) on 16 vCPUs (AMD EPYC), summing to 3.2 min.", "r²SCAN+rVV10 single point, 6 runs: from 25 s (11 atoms, 720 k-points) to 94 s (11 atoms, 805 k-points) on 16 vCPUs (AMD EPYC), summing to 6.8 min.", "Together these used 4.1 vCPU-hours.", "These runs were for 3 cuts of its faces together."]}}